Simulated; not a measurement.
{"formula": "BaNdGaO4", "space_group": "P2_12_12_1", "property": "point defect", "of": {"defect": "La on Ba's site"}, "method": {"name": "HSE06 supercell at one k-point, with the atoms held where r²SCAN left them after a search in PBEsol, and corrected for its size", "program": "VASP 6.6.1, with our DFT code for the band gap and the permittivities, and pydefect 0.10.1 for the correction"}, "notes": ["Charges from +1 to −1 were calculated, in a supercell of 112 atoms whose images lie 12.2 Å apart. There, at one mean-value k-point, away from Γ, VASP relaxed eleven defect structures with PBEsol, and then, with r²SCAN, the best at each charge that the defect held. A relaxation stops, often at its first step in the second functional, once it is predicted to gain under 4 meV more in the first or 8 meV in the second, and that gain is counted. One that runs out of steps may have up to 50 meV left. The size correction (after Kumagai and Oba) uses a static permittivity of 17.2 to 19.2 by axis.", "VASP then ran HSE06 on four of the defect's structures and on the perfect cell, with the atoms held. Those are the states that were stable in r²SCAN or might become so, with any other spin that lay lowest in PBEsol but that neither of the two could hold, and the hybrid hasn't tested any other charge. The valence-band top is the perfect cell's highest level, moved by r²SCAN's step from its k-point to the true top, and the gap of 5.5 eV is HSE06's by our DFT code. The 4f electrons of Nd are held in the core, so any band edge, level or trapping that they would bring is left out.", "Where La has a partly filled d or f shell, its levels are less sure, since its structures and spins come from semilocal functionals, and a hybrid too can misplace such a shell.", "This La has its usual valence at a charge of +1, so at −1 the last electrons may be trapped on the host's atoms beside it. Only the nearest neighbours are listed, so longer bonds may be left out.", "The remaining notes are on the crystal's structure and ground state.", "Nd is calculated as trivalent, with its 4f electrons held in the core, so their moment and levels are left out. Its PAW file is pslibrary's, regenerated with an added f projector that was set by agreement with VASP.", "The gap in r²SCAN is usually too narrow, but the 4f levels that are left out, above all Pr's and Tb's, can really lie inside a wide gap, and make the real one narrower still."], "caution": "Some of these results are doubtful; see the notes after them.", "values": {"host_band_gap_eV": 5.47, "stable_charges": [1, -1], "transition_levels": [{"charges": "+1/-1", "above_valence_band_eV": 4.45, "below_conduction_band_eV": 1.03}]}, "structure": {"cell": {"a": 5.861, "b": 7.113, "c": 9.942}, "sites": [["Ba", "4a", 0.0058, 0.0797, 0.4211], ["Nd", "4a", 0.0136, 0.2476, 0.7996], ["Ga", "4a", 0.0134, 0.5347, 0.4172], ["O", "4a", 0.0009, 0.9017, 0.9227], ["O", "4a", 0.1648, 0.7504, 0.4707], ["O", "4a", 0.2436, 0.4469, 0.3036], ["O", "4a", 0.2445, 0.9859, 0.183]], "relaxed_in": "r²SCAN", "starting_structure": "a measured one from the Crystallography Open Database"}, "ground_state": {"method": "r²SCAN", "program": "our DFT code", "energy_above_hull_meV_per_atom": 0, "magnetic_order_without_4f_moments": "none"}, "notes_on_the_results": {"notes": ["As the Fermi level rises through the gap, the defect's charge goes from +1 to −1. (+1/−1) lies 4.45 eV above the valence-band top and 1.03 eV below the conduction-band bottom. It takes more than one electron at once (negative U), and there the charge 0 lies 0.40 eV higher.", "Counting from the valence-band top, the study from r²SCAN's energies, in the same gap, has (+1/−1) at 4.38 eV.", "At a charge of +1, it has 7 O at 2.31 to 2.98 Å, where Ba had 7 O at 2.57 to 3.02 Å. At a charge of −1, it has 8 O at 2.44 to 3.06 Å, where Ba had 7 O at 2.57 to 3.02 Å (of which 1 O is now 3.09 Å away), and lies 0.4 Å off the site, and one O atom has moved 0.8 Å off its site.", "HSE06 often makes so wide a gap too narrow, by a few tenths of an eV or, in the widest, by over 2 eV, so levels may lie further from one edge or both than is given, and one just inside the true gap may be missed."], "on_the_method": {"known_error": "Twenty donors' levels were 0.13 eV from measured ones on average, but the eight deeper than 0.1 eV were 0.3 off and the worst 1.2."}}, "run_times": {"this_property": ["Our DFT code, r²SCAN single point (28 atoms, 24 k-points): 18 s on 4 vCPUs (AMD EPYC).", "Our DFT code, HSE06 single point with band energies (28 atoms, 18 k-points, bands at 2 k-points): 4.8 min on 16 vCPUs (Intel Xeon).", "Our DFT code, r²SCAN single point with band energies (28 atoms, 60 k-points, bands at 4 k-points): 39 s on 4 vCPUs (AMD EPYC).", "Our DFT code, r²SCAN DFPT Γ-point phonons, permittivity and Born charges with their ground state (28 atoms, 24 k-points, 96-point k-mesh for the field's response in a reduced basis): 17 min on 16 vCPUs (AMD EPYC).", "pydefect, finite-size charge corrections, 20 runs: 2 to 5 s each on 4 vCPUs, summing to 56 s.", "Its runs, timed or not, include those on the perfect crystal, and the semilocal search for the defect's structures."]}}